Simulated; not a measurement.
{"formula": "BiCdO2Cl", "space_group": "P2_1/m", "property": "an insulator's quasiparticle gap, as photoemission measures it", "method": {"name": "a repeat of G₀W₀, starting from the crystal as relaxed in r²SCAN+rVV10", "program": "VASP 6.6.1", "settings": {"start": "r²SCAN"}, "as_run": ["G₀W₀ was repeated only on a coarser k-mesh and with the smaller bases, with no estimate of the repeat's own error. The corrections for finer meshes and for the largest basis are our DFT code's in both results, and are unchecked."], "by_quantity": ["band gap, least direct gap: G₀W₀ from r²SCAN"], "the_first_calculation_in_general": "One step of many-body perturbation theory corrects a starting functional's band edges for screened exchange and correlation. Excitons, phonons and spin–orbit coupling, which usually lower absorption edges, are left out. Started from r²SCAN it averaged 0.1 eV above 24 simple solids' measured gaps, and started from HSE06 0.3, scattering by 0.2. From r²SCAN, shallow filled d levels left gaps too narrow, by 1.4 eV in CuCl and 0.5 in ZnO, probably partly because our basis is incomplete. Our DFT code calculates the quasiparticle levels. Our own scripts extrapolate them in plane waves and k-points, interpolate the corrections onto the crystal's denser bands, and for heavy atoms may estimate spin–orbit coupling from its effect in r²SCAN."}, "caution": "Some of these results are doubtful; see the notes after them.", "values": {"band_gap_by_G₀W₀_from_r²SCAN_in_eV": 4.67, "least_direct_gap_by_G₀W₀_from_r²SCAN_in_eV": 4.73, "excess_of_the_least_direct_gap_over_the_band_gap_by_G₀W₀_from_r²SCAN_in_eV": 0.07}, "structure": {"cell": {"a": 6.035, "b": 4.132, "c": 7.586, "beta": 101.66}, "sites": [["Bi", "2e", 0.193, 0.25, 0.406], ["Cd", "2e", 0.1616, 0.25, 0.9083], ["O", "2e", 0.956, 0.25, 0.5921], ["O", "2e", 0.9876, 0.25, 0.1467], ["Cl", "2e", 0.5448, 0.25, 0.8171]], "relaxed_in": "r²SCAN+rVV10", "starting_structure": "a measured one from the Crystallography Open Database"}, "notes_on_the_results": {"notes": ["VASP repeated G₀W₀ from r²SCAN on the ground state's structure, with its own PAW files, on 4 k-points. A band edge lies off that mesh, so the two codes are taken to differ there as they do on it. VASP also repeated the runs that extrapolate the basis, up to a cutoff of 165 eV in the screening, on a coarse mesh. The corrections for finer meshes and higher cutoffs are our DFT code's.", "Band gap by G₀W₀: 4.67 eV with VASP's runs in place of those of our DFT code, against 4.66 from our DFT code alone. The least direct gap is 4.73 eV, against 4.73.", "G₀W₀ was repeated only on a coarser k-mesh and with the smaller bases, with no estimate of the repeat's own error. The corrections for finer meshes and for the largest basis are our DFT code's in both results, and are unchecked."]}, "run_times": {"this_calculation": ["VASP, G₀W₀@r²SCAN quasiparticle energies with their ground state, 3 runs (10 atoms, 4 k-points): from 2.6 min (512 bands, 105 eV screening cutoff) to 5.5 min (960 bands, 165 eV screening cutoff) on 16 vCPUs, summing to 12 min."]}}